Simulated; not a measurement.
{"material": "amorphous Mg₃₉Al₃₅Si₂₆ oxide", "nominal_atomic_percent": {"Al": 14.37, "Mg": 16.02, "O": 58.93, "Si": 10.68}, "how_its_cells_were_made": "The learned potential PET-MAD-S 1.6 cooled 6 melts of about 98 atoms (starting temperature 3500 to 4200 K) at 77 to 92 K/ps, with its pressure corrected to DFT's, to 45% of their starting temperature, and then to 300 K in a few ps. VASP, in r²SCAN+rVV10 without spin, then relaxed each glass's atoms and volume at 0 K. Springs kept the hot anions from pairing. So fast a quench leaves more disorder than a real glass has, and the composition may really crystallise or unmix.", "cell": "Number 4 of 6. One cell's values scatter about the glass's.", "atoms_in_the_cell": {"Al": 14, "Mg": 15, "O": 56, "Si": 10}, "structure": {"method": "A learned potential's quench, last relaxed in r²SCAN+rVV10 by our DFT code.", "cubic_cell_side_angstrom": 10.363, "positions_angstrom": {"Al": [[0.35, 9.33, 9.23], [2.17, 7.47, 5.54], [5.21, 6.93, 9.76], [4.84, 8.45, 6.28], [10.26, 6.98, 7.96], [7.97, 5.51, 8.82], [1.49, 0.47, 1.39], [3.09, 0.39, 7.8], [5.67, 8.64, 3.48], [5.12, 5.47, 7.46], [7.41, 6.62, 6.12], [4.41, 2.54, 8.08], [1.87, 0.3, 4.39], [0.2, 3.23, 2.42]], "Mg": [[10.13, 8.7, 2.85], [2.77, 8.06, 8.59], [2.28, 5.18, 7.87], [7.57, 2.13, 7.02], [2.12, 2.89, 10.21], [0.35, 9.72, 6.4], [7.45, 10.07, 1.87], [7.76, 9.42, 7.46], [9.35, 1.74, 0.02], [7.56, 2.5, 2.37], [5.07, 0.98, 5.0], [0.55, 6.08, 0.28], [3.24, 2.99, 5.59], [4.05, 5.93, 4.09], [3.8, 2.03, 2.38]], "O": [[1.43, 7.0, 7.04], [4.9, 5.76, 0.63], [0.05, 3.13, 4.16], [6.28, 5.7, 8.78], [0.29, 5.13, 8.39], [8.91, 6.42, 10.06], [4.03, 6.58, 8.33], [0.87, 1.17, 5.66], [3.05, 5.71, 2.31], [3.26, 0.26, 1.15], [8.74, 8.66, 1.33], [8.13, 6.5, 4.53], [1.58, 9.92, 8.12], [8.64, 6.37, 7.38], [4.33, 4.07, 4.38], [1.6, 3.68, 6.3], [7.73, 6.29, 1.9], [4.88, 9.43, 4.8], [9.56, 2.95, 6.77], [6.7, 7.84, 10.24], [4.01, 1.47, 6.68], [7.84, 0.64, 8.64], [3.87, 7.09, 5.66], [1.1, 10.14, 2.91], [3.8, 3.38, 1.04], [6.87, 4.39, 3.46], [7.32, 1.33, 0.67], [0.25, 0.1, 0.18], [6.03, 2.34, 8.67], [3.97, 8.31, 10.27], [2.33, 5.02, 10.14], [4.02, 9.29, 7.56], [0.63, 4.89, 2.1], [6.24, 2.67, 5.65], [1.73, 6.32, 4.31], [8.35, 0.91, 3.29], [7.3, 9.11, 3.7], [9.61, 8.81, 7.87], [9.17, 2.99, 1.48], [3.99, 4.1, 7.46], [7.72, 0.37, 5.93], [3.15, 1.74, 8.99], [0.35, 2.64, 9.22], [0.88, 7.34, 1.97], [3.18, 1.44, 4.15], [5.69, 6.86, 3.46], [1.46, 2.21, 1.64], [5.37, 0.11, 9.87], [6.55, 8.09, 6.66], [1.94, 9.17, 5.32], [6.15, 5.44, 6.08], [8.39, 3.81, 8.75], [0.88, 7.65, 9.44], [5.44, 9.44, 1.92], [9.61, 9.31, 4.76], [5.69, 2.15, 3.23]], "Si": [[9.94, 3.66, 8.26], [7.14, 6.03, 3.37], [1.49, 6.09, 2.74], [3.57, 4.96, 0.89], [8.27, 10.19, 4.49], [0.43, 2.77, 5.65], [4.47, 9.66, 0.62], [5.82, 3.44, 4.3], [7.99, 7.36, 0.71], [6.6, 1.12, 9.59]]}}, "density": {"method": "The volume that VASP's r²SCAN+rVV10 gave after the learned potential's quench.", "known_error": "It was 4% from the measured density (root mean square) in 45 oxide glasses and dense films.", "g_per_cm3": 2.86}, "thermal_conductivity": {"method": "Calculated by the harmonic theory of Allen and Feldman, in r²SCAN+rVV10 without spin, by our plane-wave PAW DFT code. That relaxed the cell's atoms again at its volume, to 0.003 eV/Å, and found its force constants by perturbation theory, at 500 eV and Γ. They were interpolated to 4×4×4 wavevectors, with the long-ranged forces of the Born charges. A mode's diffusivity sums its couplings to the others by the heat flux, and we gave that sum's delta function a Gaussian's standard deviation of 1.5 meV, which is four spacings of the lower half of the modes. The modes have Bose–Einstein statistics, and the structure is frozen at every temperature. Anharmonicity, the long free paths of sound waves, any electrons' heat and a film's interfaces are left out.", "known_error": "It usually reads low, and it failed its check on films. For about 55 bulk oxide glasses at room temperature, it gave a median 0.8 of the measured value, and 0.65 to 1.1 for eight in ten. About a quarter of those were measured as diffusivities, which we multiplied by our own heat capacities. For 19 oxide and nitride films the median was 0.8 too, but that range was 0.5 to 1.6, and it predicted the changes between one laboratory's films no better than assuming none. In–Zn and In–Ga–Zn oxides read 0.45 to 0.75, and no oxide of Hf or Zr could be checked. Other temperatures are nearly unchecked, and the cold values can be much lower still, as Si₃N₄'s was at 100 K.", "at_300_k_w_per_m_k": 1.23, "along_x_y_and_z_at_300_k_w_per_m_k": [1.13, 1.21, 1.36], "by_temperature_w_per_m_k": {"100 K": 0.554, "150 K": 0.822, "200 K": 1.01, "250 K": 1.14, "300 K": 1.23, "400 K": 1.36, "500 K": 1.42, "600 K": 1.47}}, "dielectric_response": {"method": "Perturbation theory in r²SCAN+rVV10 by our DFT code, on a shifted 2×2×2 mesh, with the ions' part from the harmonic modes at Γ. One soft mode can dominate that part in a cell.", "known_error": "These weren't themselves checked against measurements. In 356 oxide cells both constants were a median 2% above those of a method in VASP, whose static constant erred by about 25% against measured oxides. That one was 1.6 to 1.8 times too high for five of nine films with much La or Zr, and only 0.4 to 0.6 of the four highest measured constants, those of Nb₂O₅, SrTa₂O₆, LaLuO₃ and a bismuth borate.", "electronic_dielectric_constant": 2.63, "static_dielectric_constant": 7.69, "mean_born_charges_e": {"Al": 2.62, "Mg": 2.04, "O": -1.75, "Si": 3.05}}, "run_times": ["r²SCAN+rVV10 relaxation, perturbation theory with a field and Allen–Feldman sums in our DFT code (95 atoms): 386 s on 16 vCPUs (AMD EPYC)."]}